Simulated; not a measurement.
{"formula": "Ag2GaAlSe4", "space_group": "I-4", "property": "second-order optical susceptibility", "method": {"name": "r²SCAN perturbation theory to third order, for the electrons at low frequency with the ions held, on the structure from r²SCAN+rVV10", "program": "The DFT code, with our own scripts for the figures over directions", "known_error": "In our tests on CdTe, ZnGeP₂, GaAs and ZnO, whose gaps in r²SCAN are under 1.5 eV, the largest entries were 1.2, 1.2, 1.35 and 3.2 times those measured with infrared light (ZnO's by Zu et al., arXiv:2304.14532), and a smaller entry was far rougher."}, "notes": ["The response has local fields but no excitons, and keeps r²SCAN's own gap, which is about 1.3 eV on its k-mesh, though a mesh can miss the band edges.", "d is half of χ⁽²⁾, in Voigt's notation with x, y and z along a, b and c. Symmetry, and Kleinman's at low frequency, gives the entries that aren't listed, and all change sign in the inverted crystal.", "A powder's d is Kurtz and Perry's root mean square over orientations, which ignores phase matching. The largest d is a size, without its sign.", "The remaining notes are on the crystal's structure and ground state.", "r²SCAN+rVV10 puts Cu's and Ag's filled d levels too high, so such a compound's gap is typically 0.6 to 1.1 eV too narrow, and can close."], "structure": {"cell": {"a": 5.984, "c": 10.888}, "sites": [["Ag", "2a", 0, 0, 0], ["Ag", "2c", 0, 0.5, 0.25], ["Ga", "2b", 0, 0, 0.5], ["Al", "2d", 0, 0.5, 0.75], ["Se", "8g", 0.2163, 0.251, 0.626]], "relaxed_in": "r²SCAN+rVV10", "starting_structure": "a calculated one from the Open Quantum Materials Database"}, "values": {"powder_d_pm_per_V": 22.2, "largest_d_with_pump_and_harmonic_polarised_alike_pm_per_V": 30.3, "light_polarised_for_that_d": "at θ = 55° from z and φ = −36° from x", "d_pm_per_V": {"d14": 24.9, "d31": -8.18}, "refractive_indices_for_light_polarised": {"across c": 2.636, "along c": 2.584}, "miller_ratio_pm_per_V": 0.11}, "ground_state": {"method": "r²SCAN+rVV10", "program": "dft", "energy_above_hull_meV_per_atom": 1, "magnetic_order": "none"}, "notes_on_the_results": {"notes": ["Miller's ratio is the powder's d over the cube of the mean linear susceptibility. The run bounds its own numerical error at 0.38 pm/V in an entry of d."]}, "run_times": {"this_property": ["r²SCAN DFPT Raman tensors and χ⁽²⁾ with their ground state (8 atoms, 4×4×4 k-mesh, 640-point k-mesh for the field's response in a reduced basis): 1.7 h on 16 vCPUs (Intel Xeon)."]}}